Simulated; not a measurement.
{"formula": "Sr2NiCuSn4", "space_group": "Amm2", "property": "optical response and colour of a metal", "method": {"name": "r²SCAN", "program": "dft", "known_error": "In our tests on 21 metals, its reflectance near 633 nm missed the measured one by 4 percentage points in the median, but by 19 to 28 in copper, TiN and AuAl₂, and in an earlier test by 38 in VN."}, "notes": ["The spectrum is that of independent particles, without local fields or spin–orbit coupling. The free electrons' damping isn't calculated, but taken as 0.1 eV. The transitions between bands are smeared by 0.1 eV, and their lifetimes, which would smooth peaks and dips, are left out.", "A reflectance is a flat surface's at normal incidence, and the colour is that of its mirror reflection in daylight. They and ε are means over polarisations. The film is free-standing and has that mean ε, and the sunlight is AM1.5G. The sphere is far smaller than the wavelength, and a value for a range is a mean over photon energy. The dip is the lowest clear local minimum from 390 to 750 nm, and its place is only rough.", "The lowest plasmon is taken as the first energy at which ε₁ rises through zero with an ε₂ under 2, or under 5 if that zero is sharp. The strongest peak of energy loss can lie far higher. Over 8 eV ε₁ often grazes zero, so the plasmon can be many eV wide, and another zero could have counted. Its energy hasn't been tested against measurement."], "structure": {"cell": {"a": 4.527, "b": 4.613, "c": 19.057}, "sites": [["Sr", "2a", 0, 0, 0], ["Sr", "2b", 0.5, 0, 0.2188], ["Ni", "2a", 0, 0, 0.7918], ["Cu", "2b", 0.5, 0, 0.4347], ["Sn", "2a", 0, 0, 0.3588], ["Sn", "2a", 0, 0, 0.6591], ["Sn", "2b", 0.5, 0, 0.5691], ["Sn", "2b", 0.5, 0, 0.8579]], "relaxed_in": "r²SCAN", "starting_structure": "a calculated one from the Open Quantum Materials Database"}, "values": {"unscreened_plasma_energy_of_free_electrons_eV": 4.25, "least_unscreened_plasma_energy_over_polarisations_eV": 3.53, "polarisation_of_plasmon_and_onset": "along a", "lowest_plasmon_eV": 12.44, "interband_onset_eV": null, "reflectance_percent": {"450 nm": 48, "550 nm": 45, "633 nm": 44, "650 nm": 45}, "permittivity_at_633_nm": {"ε1": 2.2, "ε2": 13}, "dip_in_reflectance": {"wavelength_nm": 620, "reflectance_percent": 44}, "interband_ε2": {"0.5 eV": 59, "0.75 eV": 28, "1 eV": 20, "1.25 eV": 16, "1.5 eV": 14, "2 eV": 13, "3 eV": 12, "5 eV": 6.3}, "colour_CIELAB": {"L*": 73, "a*": 0, "b*": -3, "C*": 3}, "sunlight_absorbed_by_an_opaque_piece_percent": 46, "daylight_through_a_10_nm_film_percent": 31, "width_of_hyperbolic_range_eV": 0.0, "absorption_of_a_small_sphere_in_water_um2_per_um3": {"400 to 700 nm": 17, "700 to 1350 nm": 8.8}, "mean_interband_ε2_from_800_to_2500_nm": 24}, "ground_state": {"method": "r²SCAN", "program": "dft", "energy_above_hull_meV_per_atom": 0, "magnetic_order": "none"}, "notes_on_the_results": {"notes": ["The free electrons' plasma energy is 4.25 eV (4.7 along a, 4.5 along b and 3.5 along c). The plasmon is given for light polarised along a, where the crystal conducts best. That polarisation's ε₁ first rises through zero at 1.60 eV, but with an ε₂ of 14 that is too damped to count as a plasmon. The lowest zero that is sharp, or has little loss, is the plasmon at 12.44 eV.", "For light polarised along a, the ε₂ of the transitions between bands is already over 1 at 0.3 eV, the lowest energy that is looked at, so no onset is given. A clear window, in which it stays under 1 just above the plasmon, is looked for only where the plasmon lies under 5 eV.", "At 633 nm, by axis, ε is 0.77 + 16i along a, 1.6 + 9.3i along b and 4.4 + 15i along c. Depending on the polarisation, it reflects 49% along a, 38% along b and 45% along c, a contrast of 11 points.", "The absorption of a small sphere of it in water has no strong, clear peak between 0.5 and 5 eV, but rises to 82 μm² per μm³ by 5 eV. The sphere's plasmon needs ε₁ near −3.5 and a small ε₂.", "From 2.61 eV to 3.44 eV, ε₁ is negative for one polarisation and positive for another, and that is the widest of several such stretches. But to count as hyperbolic it has to be larger in size than ε₂ in both, and no such range is 0.05 eV wide. Within that stretch it comes nearest at 3.16 eV, where ε is −4.3 + 14i along a, 1.9 + 11i along b and 2.2 + 13i along c."]}, "run_times": {"this_property": ["r²SCAN single point with independent-particle optics (8 atoms, 320 k-points, 160-point k-mesh for the optics, 129 bands, k·p interpolation between the k-points): 2.0 min on 4 vCPUs (AMD EPYC)."]}}